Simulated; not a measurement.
{"series": "Loss of CO from Mo(CO)2(NO)Z as a neutral molecule, in the gas", "what_changes": "the ligand Z, which stays", "about": "These values are gathered from the members' own records, and the series may have further members that aren't given here. A pair of members is compared in the methods that have both. The methods disagree on it if two put it in opposite orders, each by more than any stated margin, and it's otherwise too close to tell if one is within that margin. Signs are counted likewise. A percentage is null where the mean size is within the margin. Agreement between methods doesn't show that they're right.", "quantities": [{"quantity": "the reaction's enthalpy at 298 K, in kJ/mol", "methods_and_checks": ["Single points, in Gaussian bases, on PBE0-D3(BJ) structures, with shared vibrational and spin–orbit terms. CCSD(T) is in a triple-zeta basis, with MP2's correction to quadruple zeta. A member may never have been made. The check that follows covers only the members that are marked as within it. On 25 measured binding enthalpies of neutral ligands (mostly CO on transition metals, and amines and ethers on group 13), ωB97M-V is off by a mean of 13 kJ/mol (12%), and misses the marks that were set beforehand."], "members": [{"member": "MoCp(CO)2(NO) (Z = Cp)", "note": "It's within the check. In ωB97M-V the triplet of MoCp(CO)(NO) is only 19 kJ/mol higher, which is too little to be sure of its spin.", "ωB97M-V": 199.1, "PBE0-D3(BJ)": 228.6, "r²SCAN-D4": 237.9, "ωB97M(2)": 210.8, "CCSD(T)": 205.2}, {"member": "Mo(MeCp)(CO)2(NO) (Z = MeCp, methylcyclopentadienyl)", "note": "It's within the check.", "ωB97M-V": 198.0, "PBE0-D3(BJ)": 227.9, "r²SCAN-D4": 236.7, "ωB97M(2)": 208.8, "CCSD(T)": 202.9}, {"member": "Mo(EtCp)(CO)2(NO) (Z = EtCp, ethylcyclopentadienyl)", "note": "It's within the check.", "ωB97M-V": 198.2, "PBE0-D3(BJ)": 227.5, "r²SCAN-D4": 236.3, "ωB97M(2)": 208.7, "CCSD(T)": 202.8}], "agreement": {"margin": 4.0, "all methods": {"on_each_member's_sign": {"agree": 3, "disagree": 0}, "on_each_pair's_order": {"agree": 0, "disagree": 0, "too_close_to_tell": 3}}, "PBE0-D3(BJ) against ωB97M-V": {"on_each_member's_sign": {"agree": 3, "disagree": 0}, "on_each_pair's_order": {"agree": 0, "disagree": 0, "too_close_to_tell": 3}, "mean_difference": 29.6, "mean_absolute_difference_as_percent_of_the_mean_size": 14.9, "mean_absolute_difference_in_changes_between_members_as_percent_of_their_mean_size": null}, "r²SCAN-D4 against ωB97M-V": {"on_each_member's_sign": {"agree": 3, "disagree": 0}, "on_each_pair's_order": {"agree": 0, "disagree": 0, "too_close_to_tell": 3}, "mean_difference": 38.5, "mean_absolute_difference_as_percent_of_the_mean_size": 19.4, "mean_absolute_difference_in_changes_between_members_as_percent_of_their_mean_size": null}, "ωB97M(2) against ωB97M-V": {"on_each_member's_sign": {"agree": 3, "disagree": 0}, "on_each_pair's_order": {"agree": 0, "disagree": 0, "too_close_to_tell": 3}, "mean_difference": 11.0, "mean_absolute_difference_as_percent_of_the_mean_size": 5.5, "mean_absolute_difference_in_changes_between_members_as_percent_of_their_mean_size": null}, "CCSD(T) against ωB97M-V": {"on_each_member's_sign": {"agree": 3, "disagree": 0}, "on_each_pair's_order": {"agree": 0, "disagree": 0, "too_close_to_tell": 3}, "mean_difference": 5.2, "mean_absolute_difference_as_percent_of_the_mean_size": 2.6, "mean_absolute_difference_in_changes_between_members_as_percent_of_their_mean_size": null}}}, {"quantity": "the length of the bond that breaks, in Å", "methods_and_checks": ["Relaxed in PBE0-D3(BJ), in the DFT code. On 33 measured gas-phase bond lengths, PBE0-D3(BJ) is off by a mean of 0.009 Å (0.5%), and passes the marks that were set beforehand."], "members": [{"member": "MoCp(CO)2(NO) (Z = Cp)", "PBE0-D3(BJ)": 1.978}, {"member": "Mo(MeCp)(CO)2(NO) (Z = MeCp, methylcyclopentadienyl)", "PBE0-D3(BJ)": 1.977}, {"member": "Mo(EtCp)(CO)2(NO) (Z = EtCp, ethylcyclopentadienyl)", "PBE0-D3(BJ)": 1.978}]}]}